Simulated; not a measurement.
{"formula": "RhAuAl2", "space_group": "Cm", "property": "optical response and colour of a metal", "method": {"name": "r²SCAN", "program": "dft", "known_error": "In our tests on 21 metals, its reflectance near 633 nm missed the measured one by 4 percentage points in the median, but by 19 to 28 in copper, TiN and AuAl₂, and in an earlier test by 38 in VN."}, "notes": ["The spectrum is that of independent particles, without local fields or spin–orbit coupling. The free electrons' damping isn't calculated, but taken as 0.1 eV. The transitions between bands are smeared by 0.1 eV, and their lifetimes, which would smooth peaks and dips, are left out.", "A reflectance is a flat surface's at normal incidence, and the colour is that of its mirror reflection in daylight. They and ε are means over polarisations. The film is free-standing and has that mean ε, and the sunlight is AM1.5G. The sphere is far smaller than the wavelength, and a value for a range is a mean over photon energy.", "r²SCAN puts the filled d bands of Au too high, so any transitions from them begin too low, in a true metal by some tenths of an eV.", "The lowest plasmon is taken as the first energy at which ε₁ rises through zero with an ε₂ under 2, or under 5 if that zero is sharp. The strongest peak of energy loss can lie far higher. Over 8 eV ε₁ often grazes zero, so the plasmon can be many eV wide, and another zero could have counted. Its energy hasn't been tested against measurement."], "values": {"unscreened_plasma_energy_of_free_electrons_eV": 3.87, "least_unscreened_plasma_energy_over_polarisations_eV": 2.84, "polarisation_of_plasmon_and_onset": "in the direction in which the crystal conducts best", "lowest_plasmon_eV": 18.15, "interband_onset_eV": null, "reflectance_percent": {"450 nm": 48, "550 nm": 48, "633 nm": 51, "650 nm": 51}, "permittivity_at_633_nm": {"ε1": 4.8, "ε2": 21}, "interband_ε2": {"0.5 eV": 28, "0.75 eV": 28, "1 eV": 22, "1.25 eV": 21, "1.5 eV": 21, "2 eV": 20, "3 eV": 16, "5 eV": 11}, "colour_CIELAB": {"L*": 75, "a*": 1, "b*": 1, "C*": 2}, "sunlight_absorbed_by_an_opaque_piece_percent": 48, "daylight_through_a_10_nm_film_percent": 24, "width_of_hyperbolic_range_eV": 0.0, "absorption_of_a_small_sphere_in_water_um2_per_um3": {"400 to 700 nm": 13, "700 to 1350 nm": 5.2}, "mean_interband_ε2_from_800_to_2500_nm": 24}, "structure": {"cell": {"a": 9.095, "b": 3.163, "c": 4.287, "beta": 106.82}, "sites": [["Rh", "2a", 0, 0, 0], ["Au", "2a", 0.2349, 0, 0.6211], ["Al", "2a", 0.4912, 0, 0.4751], ["Al", "2a", 0.7311, 0, 0.1155]], "relaxed_in": "r²SCAN", "starting_structure": "a calculated one from the Alexandria database"}, "ground_state": {"method": "r²SCAN", "program": "dft", "energy_above_hull_meV_per_atom": 91, "magnetic_order": "none"}, "notes_on_the_results": {"notes": ["The free electrons' plasma energy is 3.87 eV (4.4 along b, 4.1 along c and 2.8 perpendicular to the bc plane). The plasmon is given for light polarised in the direction in which the crystal conducts best. That polarisation's ε₁ first rises through zero at 1.12 eV, but with an ε₂ of 20 that is too damped to count as a plasmon. The lowest zero that is sharp, or has little loss, is the plasmon at 18.15 eV.", "Up to 8 eV, the mean ε₂ of the transitions between bands has a local peak of 31 at 0.6 eV. For light polarised in the direction in which the crystal conducts best, the ε₂ of the transitions between bands is already over 1 at 0.3 eV, the lowest energy that is looked at, so no onset is given. A clear window, in which it stays under 1 just above the plasmon, is looked for only where the plasmon lies under 5 eV.", "At 633 nm, by axis, ε is 1.8 + 23i at 20° from c, 5.7 + 16i along b and 6.8 + 23i at 37° from a. Depending on the polarisation, the reflectance runs from 46 to 56%, a contrast of 10 points.", "The absorption of a small sphere of it in water has no strong, clear peak between 0.5 and 5 eV, but rises to 49 μm² per μm³ by 5 eV. The sphere's plasmon needs ε₁ near −3.5 and a small ε₂.", "From 0.49 eV to 1.28 eV, ε₁ is negative for one polarisation and positive for another, and that is the widest of several such stretches. But to count as hyperbolic it has to be larger in size than ε₂ in both, and no such range is 0.05 eV wide. Within that stretch it comes nearest at 0.55 eV, where ε is −27 + 43i along b and 7.1 + 11i perpendicular to the bc plane."]}, "run_times": {"this_property": ["r²SCAN single point with independent-particle optics (4 atoms, 1,024 k-points, 46 bands, k·p interpolation between the k-points): 97 s on 4 vCPUs (Intel Xeon)."]}}